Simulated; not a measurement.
{"formula": "CuPd3F9", "space_group": "Cc", "property": "band gap", "method": {"name": "HSE06, without phonons or spin–orbit coupling", "program": "dft", "known_error": "In our tests on 44 magnetic insulators of 3d metals, HSE06 missed the measured gap, mostly an edge of absorption, by 0.7 eV on average, and was usually too wide."}, "notes": ["Whether the gap is direct is judged in the zone of the magnetic cell, which is twice as large as the crystal's primitive cell and folds its bands.", "The remaining notes are on the crystal's structure and ground state.", "r²SCAN can choose the wrong magnetic order, or give one to a crystal that really has none."], "values": {"band_gap_eV": 2.5, "gap_type": "indirect, but nearly direct", "least_direct_gap_eV": 2.52, "sizes_of_the_largest_moments_within_atomic_spheres_μB": {"Cu": 0.81, "Pd": 0.6}}, "structure": {"cell": {"a": 10.523, "b": 7.255, "c": 10.284, "beta": 103.45}, "sites": [["Cu", "4a", 0, 0.0145, 0], ["Pd", "4a", 0.0075, 0.3347, 0.2431], ["Pd", "4a", 0.1954, 0.2542, 0.8118], ["Pd", "4a", 0.3612, 0.2916, 0.1727], ["F", "4a", 0.0541, 0.158, 0.6575], ["F", "4a", 0.0686, 0.1409, 0.3867], ["F", "4a", 0.0892, 0.4583, 0.8609], ["F", "4a", 0.1742, 0.2515, 0.1656], ["F", "4a", 0.3179, 0.0719, 0.7787], ["F", "4a", 0.3291, 0.3253, 0.9704], ["F", "4a", 0.4128, 0.3177, 0.3704], ["F", "4a", 0.4184, 0.362, 0.6221], ["F", "4a", 0.4602, 0.0058, 0.1016]], "relaxed_in": "r²SCAN", "starting_structure": "a calculated one from the Alexandria database"}, "ground_state": {"method": "r²SCAN", "program": "dft", "energy_above_hull_meV_per_atom": 136, "band_gap_eV": 0.71, "magnetic_order": "antiferromagnetic"}, "run_times": {"this_property": ["HSE06 single point with band energies (52 atoms, 8 k-points, bands at 7 k-points, spin-polarised): 4.6 min on 32 vCPUs (AMD EPYC)."]}}